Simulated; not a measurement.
{"formula": "ZrMo2O8", "space_group": "C2/m", "property": "effective masses", "method": {"name": "r²SCAN+rVV10 without spin–orbit coupling or phonons, as the bare bands' conductivity masses, averaged over each edge's carriers at 300 K", "program": "The DFT code and BoltzTraP2 26.3.1"}, "notes": ["A carrier's mass is the harmonic mean over directions.", "The distance to the next band is the least at one k-point, among the states within 0.1 eV of the edge.", "Coordinates of k are in the reciprocal axes of the conventional cell.", "The remaining notes are on the crystal's structure and ground state.", "In a wide-gap oxide of Ti, V, Nb, Ta, Mo or W, the gap in r²SCAN+rVV10 is typically 0 to 15% below the measured edge of absorption, by our tests."], "caution": "Some of these results are doubtful; see the notes after them.", "values": {"electron_mass_mₑ": 1.1, "electron_masses_by_direction_mₑ": {"at 2° from a": 0.66, "along b": 1.0, "at 2° from the normal to the ab plane": 3.5}, "electron_density_of_states_mass_mₑ": 1.3, "effective_density_of_conduction_states_at_300_K_per_cm3": 3.7e+19, "conduction_bottom_at": "zone-boundary point k = (0, 0, 0.5)", "distance_to_the_next_conduction_band_eV": 0.21, "hole_mass_mₑ": 3.0, "hole_masses_by_direction_mₑ": {"at 16° from the normal to the ab plane": 1.9, "at 16° from a": 4.1, "along b": 4.5}, "hole_density_of_states_mass_mₑ": 4.4, "effective_density_of_valence_states_at_300_K_per_cm3": 2.3e+20, "valence_top_at": "near k = (0, 0.25, 0)", "distance_to_the_next_valence_band_eV": 0.17}, "structure": {"cell": {"a": 9.713, "b": 6.024, "c": 5.384, "beta": 94.35}, "sites": [["Zr", "2a", 0, 0, 0], ["Mo", "4i", 0.3452, 0, 0.3171], ["O", "4i", 0.1612, 0, 0.2839], ["O", "4i", 0.3882, 0, 0.6324], ["O", "8j", 0.107, 0.2446, 0.8243]], "relaxed_in": "r²SCAN+rVV10", "starting_structure": "a calculated one from the Materials Project"}, "ground_state": {"method": "r²SCAN+rVV10", "program": "dft", "energy_above_hull_meV_per_atom": 26, "magnetic_order": "none"}, "notes_on_the_results": {"notes": ["The remaining notes are on the crystal's structure and ground state.", "The crystal's relaxation moved far from the starting structure.", "The crystal lies 26 meV per atom above another structure of this formula, a measured one (COD 1540280) in space group C2/c."], "on_the_method": {"known_error": "We have no test on bands as narrow as its holes', whose masses depend strongly on the functional, and whose real carriers often hop as small polarons, while in our tests the electrons' masses of 12 semiconductors were 8% off HSE06's."}}, "run_times": {"this_property": ["r²SCAN+rVV10 single point with band energies, 5 runs (11 atoms, 72 k-points): from 7 s (bands at 105 k-points) to 12 s (bands at 320 k-points) on 16 vCPUs, summing to 45 s.", "r²SCAN+rVV10 single point with band energies (11 atoms, 72 k-points, bands at 1 k-point): 11 s on 4 vCPUs (AMD EPYC).", "BoltzTraP2, band interpolation and Boltzmann transport (11 atoms, 6 bands, 627 irreducible k-points): 8 s on 4 vCPUs (AMD EPYC).", "Together these used 13 vCPU-minutes."]}}